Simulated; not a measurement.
{"formula": "Sn3GeO8", "space_group": "Immm", "property": "electronic permittivity and Born charges", "method": {"name": "HSE06 perturbation theory, with the ions held, on the structure from r²SCAN", "program": "dft", "known_error": "In our tests of HSE06 on 19 crystals without moments, the electronic permittivity was typically 2% from the measured one, and at worst 35% too low."}, "notes": ["Those differ slightly, which adds to the error of any difference between the runs, and can by itself fail a check.", "The indices and the reflectance, at normal incidence, hold well below the gap and above the vibrations, and the polarisability is by Clausius and Mossotti's relation. A single permittivity is a mean over directions, and the single index and the reflectance follow from the mean electronic permittivity. The principal indices are listed lowest first, and the birefringence is their spread.", "Tensors have x along a and y in the plane of a and b, and a Born tensor is that of the atom at its site's listed position, with a row for each direction of the field. An element's sites are numbered in the structure's order.", "The structure's stability wasn't tested in HSE06.", "The values leave out spin–orbit coupling.", "The remaining notes are on the crystal's structure and ground state.", "The gap of an oxide of Zn, Cd, In or tetravalent Sn in r²SCAN is often half the real one."], "caution": "Some of these results are doubtful; see the notes after them.", "values": {"electronic_permittivity": 3.95, "refractive_index": 1.99, "principal_refractive_indices": [1.954, 1.961, 2.047], "birefringence": 0.094, "reflectance_below_the_gap": 0.109, "electronic_polarisability_Å3_per_formula_unit": 16.2, "electronic_permittivity_tensor": [[4.19, 0, 0], [0, 3.85, 0], [0, 0, 3.82]], "born_charges_e": [{"site": "Sn1", "mean": 4.27, "tensor": [[4.67, 0, 0], [0, 4.55, 0], [0, 0, 3.6]]}, {"site": "Sn2", "mean": 4.3, "tensor": [[4.49, 0, 0], [0, 3.8, 0], [0, 0, 4.61]]}, {"site": "Ge", "mean": 4.42, "tensor": [[4.63, 0, 0], [0, 4.91, 0], [0, 0, 3.72]]}, {"site": "O1", "mean": -2.15, "tensor": [[-2.26, 0, 0], [0, -2.79, 0], [0, 0, -1.38]]}, {"site": "O2", "mean": -2.16, "tensor": [[-2.18, 0, 0], [0, -2.97, 0], [0, 0, -1.35]]}, {"site": "O3", "mean": -2.17, "tensor": [[-2.35, 0, 0.13], [0, -1.39, 0], [0.16, 0, -2.77]]}]}, "structure": {"cell": {"a": 6.239, "b": 6.609, "c": 6.627}, "sites": [["Sn", "2a", 0, 0, 0], ["Sn", "4f", 0.2494, 0.5, 0], ["Ge", "2b", 0, 0.5, 0.5], ["O", "4g", 0, 0.3028, 0], ["O", "4h", 0, 0.2028, 0.5], ["O", "8m", 0.2675, 0, 0.1874]], "relaxed_in": "r²SCAN", "starting_structure": "an ordered model of a disordered alloy, made by putting other elements into a structure from the Materials Project or the Crystallography Open Database and relaxing it with the learned potential PET-OMat"}, "ground_state": {"method": "r²SCAN", "program": "dft", "energy_above_hull_meV_per_atom": 35, "magnetic_order": "none"}, "notes_on_the_results": {"notes": ["The field's k-mesh was a little too coarse. So HSE06's response is corrected by two thirds of the change that r²SCAN shows from that mesh to a converged one, since HSE06's electronic permittivity changed by about that share in our tests. Uncorrected, the mean electronic permittivity is 3.91."]}, "run_times": {"this_property": ["HSE06 single point (12 atoms, 32 k-points): 8 s on 16 vCPUs (AMD EPYC).", "HSE06 DFPT permittivity and Born charges with their ground state (12 atoms, 32 k-points): 5.7 min on 16 vCPUs (AMD EPYC).", "r²SCAN DFPT permittivity and Born charges with their ground state (12 atoms, 32 k-points): 1.8 min on 4 vCPUs (AMD EPYC).", "r²SCAN DFPT permittivity and Born charges with their ground state (12 atoms, 108 k-points, 108-point k-mesh for the density and further k-points of its own for the field's response): 31 s on 16 vCPUs (AMD EPYC).", "Together these used 1.8 vCPU-hours."]}}